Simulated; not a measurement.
{"formula": "Ba5PtSe4", "space_group": "I4/mmm", "property": "Seebeck coefficient against doping and temperature", "of": {"carriers": "electrons"}, "method": {"name": "Boltzmann equation at a constant relaxation time, on HSE06's bands with spin–orbit coupling, as our own script fitted them to its levels and r²SCAN's", "program": "The DFT code and BoltzTraP2 26.3.1", "known_error": "In our only tests with gaps over 1 eV in r²SCAN, on three oxides and TiCoSb, whose gaps reach 2.2 eV, it fell short of all 14 measured coefficients, typically by a third."}, "notes": ["BoltzTraP2 interpolated the bands from 89 k-points that symmetry leaves distinct, and misses further points near the edges by about 2 meV.", "Each mass is that of one parabolic band with as many electrons and the same conductivity or Seebeck coefficient.", "While one sign of carrier conducts, the coefficient depends on how the relaxation time changes with energy, and not on its length. The second set of values has scattering in proportion to the density of states, which in doped crystals missed measurements by more, nearly always falling short, and sometimes had the wrong sign.", "The highest power factor is sought among the dopings of 10¹⁷ to 10²¹ per cm³ that give the coefficient the carriers' own sign, and leave the Fermi level within 0.5 eV of the gap.", "Doping only moves the Fermi level in the static crystal's bands, which is crude at 10²¹ per cm³. Phonon drag and polarons are left out, and whether the crystal can be so doped or so heated isn't calculated.", "The remaining notes are on the crystal's structure and ground state.", "The gap in r²SCAN+rVV10 is typically 20 to 30% too narrow, by our tests.", "With spin–orbit coupling a gap in r²SCAN+rVV10 is usually too narrow, so it needn't be nearer the real one than the gap without."], "caution": "Some of these results are doubtful; see the notes after them.", "values": {"net_doping_per_cm3": [1e+18, 1e+19, 1e+20, 1e+21], "seebeck_coefficient_microvolt_per_K": {"300 K": [-464, -266, -80, null], "600 K": [-524, -326, -132, null], "900 K": [-560, -362, -166, null]}, "seebeck_coefficient_with_scattering_by_density_of_states_microvolt_per_K": {"300 K": [-457, -259, -73, null], "600 K": [-514, -316, -120, null], "900 K": [-546, -348, -150, null]}, "seebeck_coefficient_by_axis_microvolt_per_K": {"a": {"300 K": [-464, -266, -80, null], "600 K": [-524, -326, -132, null], "900 K": [-560, -362, -166, null]}, "c": {"300 K": [-438, -241, -62, null], "600 K": [-502, -305, -118, null], "900 K": [-608, -426, -282, null]}}, "conductivity_over_relaxation_time_1e18_per_ohm_m_s": {"300 K": [0.088, 0.88, 8.2, null], "600 K": [0.083, 0.82, 7.8, null], "900 K": [0.078, 0.77, 7.4, null]}, "conductivity_over_relaxation_time_by_axis_1e18_per_ohm_m_s": {"a": {"300 K": [0.13, 1.3, 12, null], "600 K": [0.12, 1.2, 12, null], "900 K": [0.12, 1.2, 11, null]}, "c": {"300 K": [4.3e-06, 4.2e-05, 0.00031, null], "600 K": [3.4e-06, 3.3e-05, 0.00027, null], "900 K": [3.1e-06, 3.2e-05, 0.0003, null]}}, "undoped_seebeck_coefficient_microvolt_per_K": {"900 K": -428}, "undoped_seebeck_coefficient_with_scattering_by_density_of_states_microvolt_per_K": {"900 K": -728}, "undoped_seebeck_coefficient_by_axis_microvolt_per_K": {"a": {"900 K": -436}, "c": {"900 K": 1361}}, "undoped_conductivity_over_relaxation_time_1e18_per_ohm_m_s": {"900 K": 0.00022}, "undoped_conductivity_over_relaxation_time_by_axis_1e18_per_ohm_m_s": {"a": {"900 K": 0.00032}, "c": {"900 K": 2.7e-06}}, "undoped_carriers_of_each_sign_per_cm3": {"900 K": 2000000000000000.0}, "fermi_level_above_the_conduction_band_bottom_eV": {"300 K": [-0.09, -0.02, 0.08, null], "600 K": [-0.21, -0.09, 0.07, null], "900 K": [-0.35, -0.17, 0.04, null]}, "conductivity_mass_in_electron_masses": {"300 K": [0.32, 0.32, 0.34, null], "600 K": [0.34, 0.34, 0.36, null], "900 K": [0.36, 0.36, 0.38, null]}, "seebeck_mass_in_electron_masses": {"300 K": [0.79, 0.77, 0.6, null], "600 K": [0.63, 0.63, 0.55, null], "900 K": [0.56, 0.55, 0.51, null]}, "highest_power_factor_over_relaxation_time_1e10_W_per_m_K2_s": {"300 K": 7.7, "600 K": 14, "900 K": 20}, "doping_at_that_power_factor_per_cm3": {"300 K": 3e+19, "600 K": 6e+19, "900 K": 9e+19}, "seebeck_coefficient_at_that_power_factor_microvolt_per_K": {"300 K": -171, "600 K": -172, "900 K": -172}, "gap_of_these_bands_eV": 1.75}, "structure": {"cell": {"a": 4.64, "c": 32.767}, "sites": [["Ba", "2a", 0, 0, 0], ["Ba", "4e", 0, 0, 0.1997], ["Ba", "4e", 0, 0, 0.4022], ["Pt", "2b", 0, 0, 0.5], ["Se", "4e", 0, 0, 0.0994], ["Se", "4e", 0, 0, 0.3009]], "relaxed_in": "r²SCAN+rVV10", "starting_structure": "a calculated one from the Alexandria database"}, "ground_state": {"method": "r²SCAN+rVV10", "program": "dft", "energy_above_hull_meV_per_atom": 42, "magnetic_order": "none"}, "notes_on_the_results": {"notes": ["The bands are r²SCAN's, corrected by a fit to HSE06's own levels at 48 k-points. Near the edges the fit misses a point that is left out of it by about 11 meV, on average.", "The bands have a gap of 1.75 eV, against a gap of 1.43 eV in r²SCAN with spin–orbit coupling.", "Within 0.3 eV of their bottom, the conduction bands have minima at the zone-boundary point k = (0.5, 0, 0.5) (2 valleys). Here k is in the reciprocal axes of the conventional cell. Near the valence band's top the fit misses one of HSE06's own levels by 35 meV. Valleys with a barrier of under 15 meV between them count as one.", "The undoped values hang on the gap, and the coefficient above all on the assumption that electrons and holes have the same relaxation time. At 900 K they hold only for a perfect crystal, since a real one's defects can outnumber so few carriers. At 900 K the coefficient can be tens of μV/K off, since the sums count no state over 18 kT from the Fermi level. At 300 and 600 K the gap is too wide for the sums to give them.", "A null Seebeck coefficient at one doping is where the Fermi level would lie over 0.5 eV beyond the gap, which wasn't calculated.", "The values without an axis are for grains of all orientations side by side. It can conduct under 5% as well along c as it does at best, so the coefficient there is of little use."]}, "run_times": {"this_property": ["r²SCAN single point, 2 runs (10 atoms): 8 s (25 k-points) and 24 s (128 k-points) on 4 vCPUs (AMD EPYC).", "r²SCAN single point with band energies, 2 runs (10 atoms, 25 k-points): 18 s (bands at 26 k-points) and 28 s (bands at 50 k-points) on 4 vCPUs (AMD EPYC).", "r²SCAN+SOC single point with band energies, 3 runs (10 atoms, 25 k-points): from 9 s (bands at 21 k-points) to 41 s (bands at 70 k-points) on 16 vCPUs (AMD EPYC), summing to 70 s.", "r²SCAN+SOC single point with band energies, 2 runs (10 atoms, 25 k-points): 25 s (bands at 4 k-points) and 34 s (bands at 6 k-points) on 4 vCPUs (Intel Xeon).", "Gaussian-process model of a hybrid's correction to the bands, 4 runs: 1 to 2 s each on 4 vCPUs (AMD EPYC), summing to 7 s.", "HSE06+SOC single point with band energies, 6 runs (10 atoms, 25 k-points, light settings): from 53 s (bands at 6 k-points) to 2.3 min (bands at 9 k-points) on 32 vCPUs, summing to 9.9 min.", "BoltzTraP2, band interpolation and Boltzmann transport (10 atoms, 15 bands, 89 irreducible k-points): 4 s on 4 vCPUs (AMD EPYC).", "BoltzTraP2, band interpolation and search for valleys (10 atoms, 15 bands, 89 irreducible k-points): 3 s on 4 vCPUs (AMD EPYC).", "Together these used 5.8 vCPU-hours."]}}